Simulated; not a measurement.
{"material": "amorphous Sn₀.₆Hf₀.₄O₂ on Si", "family": "amorphous insulators on silicon, germanium and other cubic channels", "design": {"channel": "Si", "host": "Sn", "guest": "Hf", "share": 0.4, "nitrogen": 0}, "what": "one periodic stack of amorphous Sn₀.₆Hf₀.₄O₂ and Si(001), with two interfaces", "formula": "Hf16Sn24O96Si88", "method": "A stack is periodic, with two abrupt interfaces on Si(001), and has no native oxide, interlayer, hydrogen or fixed charge. The insulator has just enough extra anions to take the electrons of the faces' cut bonds. The insulator was melted and quenched between the faces by the learned potential PET-MAD, with every mass set to 25 u, under restraints that keep the channel whole, its back bonds free of anions, the anions apart and the film unpolarised. Then r²SCAN relaxed it for up to about eight steps at one k-point, with the channel's inner planes held, and lined up the two sides by the potentials at their atoms. The insulator's edges are medians over 6 cells of the glass alone, which PET-MAD quenched and r²SCAN relaxed. They are from PBE0 with 1/ε∞ of exact exchange, in one snapshot of PET-MAD's zero-point and 300 K vibrations. The channel's edges are HSE06's at r²SCAN's lattice, with the valence edge raised as spin–orbit coupling raises r²SCAN's. The code is our DFT code, but for the channel's lattice and spin–orbit shift and the glass's ε∞, which are VASP's.", "check_against_measurements": {"summary": "This method failed its check, against internal photoemission from one group on 12 channels and photoemission from seven groups on silicon. Between channels, a change in the insulator's conduction edge over the channel's valence edge was 0.68 eV off (root mean square), where 0.5 was allowed and predicting no change gives 0.70. A change of insulator was 0.69 eV off for electrons, against 0.64, and 0.87 for holes, against 0.92. Without silica, both were about twice as far off as predicting no change. Against internal photoemission, the conduction edges of insulators other than silica lay 0.5 eV too low on silicon, on average, and 0.5 eV too high on germanium. Barriers for holes were 0.7 eV too high on average, and Al₂O₃'s and HfO₂'s on silicon 0.9 to 2.3 eV too high. Nine of the alloy channels weren't compared, SiGe among them. The channel's gap, which the barrier for electrons subtracts, is unchecked, as are the density, the permittivity and the bonds.", "properties": {}}, "caveats": ["The potential feels no long-range field, and it sets where the ions near the interface end up, and so the interface's dipole. Melting eight pairs again in r²SCAN moved their mean barriers by up to 0.7 eV, and the standard errors leave that out.", "A stack has a gap if r²SCAN gives it over 0.3 eV at its one k-point. The others are averaged in, and the mean is unsound if they are the majority.", "By our own rule, a cell is partly crystallised if its cations' strongest Bragg peak is over half a perfect crystal's. Glassy ones have 0.15 to 0.4 of it, and some lie between.", "The hybrid's gaps of these glasses can miss those of real films by about 2 eV either way. Silica's is 9.9 eV against a measured 8.9 (Afanas'ev and Stesmans, 2000)."], "this_stack": {"electron_barrier_ev": null, "hole_barrier_ev": null, "r2scan_gap_at_one_k_point_ev": 0.098}, "mean_of_all_stacks": {"electron_barrier_ev": null, "hole_barrier_ev": null, "percent_with_a_gap": 40.0}, "partly_crystallised": false, "strongest_bragg_peak_of_the_cations": 0.281, "mean_atom_of_the_channel_faces": {"bonds_to_insulator_anions": 2.312, "bonds_to_insulator_cations": 0.062, "bonds_along_the_face": 0.0, "share_with_under_four_bonds": 0.0}, "largest_force_left_ev_angstrom": 0.448, "quench_ps": 13.8, "structure_from_learned_potential": {"lattice_angstrom": [[10.88, 0.0, 0.0], [0.0, 10.88, 0.0], [0.0, 0.0, 31.854]], "sites_fractional": [["Si", 0.9686, 0.9817, 0.4305], ["Si", 0.2935, 0.2387, 0.4398], ["Si", 0.0032, 0.5266, 0.4237], ["Si", 0.2179, 0.7229, 0.4282], ["Si", 0.5213, 0.02, 0.4303], ["Si", 0.7007, 0.2545, 0.4366], ["Si", 0.4698, 0.4756, 0.4313], ["Si", 0.7779, 0.7608, 0.425], ["Si", 0.1085, 0.3738, 0.3865], ["Si", 0.382, 0.1225, 0.3852], ["Si", 0.1225, 0.8777, 0.3878], ["Si", 0.3681, 0.6211, 0.3875], ["Si", 0.61, 0.3786, 0.3853], ["Si", 0.8843, 0.1163, 0.3813], ["Si", 0.6257, 0.8732, 0.3879], ["Si", 0.8752, 0.6304, 0.378], ["Si", 0.0002, 0.2482, 0.3395], ["Si", 0.2496, 0.9999, 0.3439], ["Si", 0.0051, 0.7568, 0.3403], ["Si", 0.2482, 0.4949, 0.3434], ["Si", 0.4982, 0.2491, 0.3411], ["Si", 0.7448, 0.996, 0.3418], ["Si", 0.4976, 0.7481, 0.3447], ["Si", 0.7454, 0.4964, 0.3422], ["Si", 0.125, 0.125, 0.2989], ["Si", 0.375, 0.375, 0.2989], ["Si", 0.125, 0.625, 0.2989], ["Si", 0.375, 0.875, 0.2989], ["Si", 0.625, 0.125, 0.2989], ["Si", 0.875, 0.375, 0.2989], ["Si", 0.625, 0.625, 0.2989], ["Si", 0.875, 0.875, 0.2989], ["Si", 0.0, 0.0, 0.2562], ["Si", 0.25, 0.25, 0.2562], ["Si", 0.0, 0.5, 0.2562], ["Si", 0.25, 0.75, 0.2562], ["Si", 0.5, 0.0, 0.2562], ["Si", 0.75, 0.25, 0.2562], ["Si", 0.5, 0.5, 0.2562], ["Si", 0.75, 0.75, 0.2562], ["Si", 0.125, 0.375, 0.2135], ["Si", 0.375, 0.125, 0.2135], ["Si", 0.125, 0.875, 0.2135], ["Si", 0.375, 0.625, 0.2135], ["Si", 0.625, 0.375, 0.2135], ["Si", 0.875, 0.125, 0.2135], ["Si", 0.625, 0.875, 0.2135], ["Si", 0.875, 0.625, 0.2135], ["Si", 0.0, 0.25, 0.1708], ["Si", 0.25, 0.0, 0.1708], ["Si", 0.0, 0.75, 0.1708], ["Si", 0.25, 0.5, 0.1708], ["Si", 0.5, 0.25, 0.1708], ["Si", 0.75, 0.0, 0.1708], ["Si", 0.5, 0.75, 0.1708], ["Si", 0.75, 0.5, 0.1708], ["Si", 0.125, 0.125, 0.1281], ["Si", 0.375, 0.375, 0.1281], ["Si", 0.125, 0.625, 0.1281], ["Si", 0.375, 0.875, 0.1281], ["Si", 0.625, 0.125, 0.1281], ["Si", 0.875, 0.375, 0.1281], ["Si", 0.625, 0.625, 0.1281], ["Si", 0.875, 0.875, 0.1281], ["Si", 0.0029, 0.9976, 0.085], ["Si", 0.2564, 0.2425, 0.0844], ["Si", 1.0, 0.4971, 0.0855], ["Si", 0.2536, 0.7505, 0.0854], ["Si", 0.4991, 0.9975, 0.0833], ["Si", 0.7564, 0.251, 0.0845], ["Si", 0.5036, 0.4978, 0.0863], ["Si", 0.7546, 0.7494, 0.0854], ["Si", 0.1189, 0.3597, 0.0458], ["Si", 0.3771, 0.1178, 0.0372], ["Si", 0.1281, 0.8724, 0.043], ["Si", 0.3799, 0.6204, 0.0436], ["Si", 0.6279, 0.3786, 0.043], ["Si", 0.8929, 0.1334, 0.0418], ["Si", 0.639, 0.8803, 0.0422], ["Si", 0.8863, 0.6337, 0.0426], ["Si", 0.033, 0.2133, 0.9841], ["Si", 0.2349, 0.9968, 0.9934], ["Si", 0.0263, 0.7329, 0.9908], ["Si", 0.2331, 0.5059, 0.0098], ["Si", 0.5295, 0.2331, 0.9992], ["Si", 0.7443, 0.0294, 0.0022], ["Si", 0.5712, 0.7552, 0.9863], ["Si", 0.7424, 0.5216, 0.0027], ["O", 0.0212, 0.8716, 0.9671], ["O", 0.6646, 0.6611, 0.546], ["O", 0.814, 0.7905, 0.9036], ["O", 0.4468, 0.6848, 0.0016], ["Sn", 0.9584, 0.0034, 0.5337], ["Hf", 0.6579, 0.9709, 0.9029], ["Hf", 0.8055, 0.612, 0.9164], ["Sn", 0.4331, 0.2146, 0.5301], ["O", 0.9042, 0.1986, 0.5453], ["O", 0.0291, 0.8761, 0.6832], ["O", 0.8788, 0.4473, 0.6277], ["Sn", 0.1434, 0.2774, 0.841], ["O", 0.2951, 0.1658, 0.4834], ["O", 0.293, 0.2657, 0.5735], ["O", 0.4033, 0.5626, 0.796], ["O", 0.156, 0.2786, 0.4239], ["Sn", 0.924, 0.3421, 0.5055], ["Sn", 0.2079, 0.4336, 0.5701], ["O", 0.9288, 0.7233, 0.7719], ["O", 0.3385, 0.2051, 0.7508], ["O", 0.9744, 0.6504, 0.9496], ["O", 0.7786, 0.8469, 0.7264], ["O", 0.9731, 0.9899, 0.5948], ["O", 0.5354, 0.8248, 0.9419], ["O", 0.3525, 0.9059, 0.8663], ["Sn", 0.8837, 0.1379, 0.8228], ["O", 0.5427, 0.3552, 0.8011], ["O", 0.5939, 0.1818, 0.712], ["O", 0.0394, 0.5366, 0.6795], ["O", 0.6195, 0.8696, 0.8578], ["Hf", 0.5805, 0.5383, 0.8259], ["O", 0.1447, 0.3616, 0.6278], ["O", 0.3693, 0.8103, 0.5533], ["O", 0.7741, 0.0061, 0.6628], ["O", 0.0624, 0.8859, 0.8674], ["O", 0.5333, 0.4254, 0.7247], ["O", 0.6193, 0.1299, 0.4448], ["O", 0.9658, 0.0655, 0.4727], ["O", 0.7196, 0.3001, 0.8953], ["O", 0.8781, 0.8642, 0.4392], ["O", 0.7237, 0.5084, 0.7834], ["O", 0.2892, 0.0056, 0.7194], ["Hf", 0.3005, 0.9236, 0.5082], ["O", 0.1682, 0.6323, 0.8154], ["O", 0.7523, 0.2315, 0.7996], ["O", 0.9772, 0.0809, 0.719], ["O", 0.1178, 0.2997, 0.7079], ["Sn", 0.485, 0.8397, 0.8197], ["O", 0.6366, 0.1294, 0.9893], ["O", 0.5422, 0.5119, 0.4737], ["O", 0.2711, 0.4971, 0.7331], ["O", 0.2718, 0.7796, 0.4699], ["O", 0.8291, 0.2191, 0.414], ["Sn", 0.6217, 0.1068, 0.6514], ["O", 0.2621, 0.4515, 0.9641], ["O", 0.2907, 0.9093, 0.9567], ["O", 0.0505, 0.2054, 0.791], ["Hf", 0.1107, 0.5183, 0.9324], ["O", 0.1117, 0.6206, 0.4394], ["O", 0.5326, 0.773, 0.6129], ["O", 0.4964, 0.2984, 0.9551], ["O", 0.8194, 0.361, 0.7164], ["O", 0.1748, 0.4207, 0.8821], ["Sn", 0.366, 0.6717, 0.597], ["O", 0.3658, 0.5228, 0.5593], ["O", 0.1857, 0.5913, 0.6097], ["O", 0.7402, 0.3258, 0.4791], ["Sn", 0.3886, 0.3797, 0.7633], ["Hf", 0.6774, 0.8256, 0.6737], ["Hf", 0.5459, 0.2855, 0.896], ["O", 0.1284, 0.9477, 0.5222], ["Hf", 0.948, 0.9094, 0.7475], ["O", 0.6887, 0.5641, 0.874], ["O", 0.9211, 0.2176, 0.6407], ["O", 0.7459, 0.6715, 0.4634], ["Sn", 0.4361, 0.9402, 0.5998], ["O", 0.9387, 0.4867, 0.897], ["O", 0.5151, 0.9913, 0.7861], ["Sn", 0.9668, 0.6247, 0.6223], ["O", 0.9754, 0.2415, 0.8668], ["O", 0.2256, 0.7203, 0.7071], ["O", 0.9237, 0.1618, 0.9516], ["O", 0.7728, 0.9593, 0.9581], ["O", 0.3554, 0.3508, 0.6657], ["O", 0.2363, 0.6484, 0.9061], ["O", 0.428, 0.1038, 0.636], ["O", 0.6611, 0.6592, 0.7008], ["Sn", 0.6803, 0.3336, 0.7547], ["Hf", 0.2259, 0.4976, 0.6703], ["O", 0.1474, 0.1152, 0.9779], ["O", 0.8249, 0.042, 0.8801], ["Sn", 0.8219, 0.3035, 0.594], ["Hf", 0.199, 0.9468, 0.8313], ["Sn", 0.2717, 0.2143, 0.6345], ["O", 0.4576, 0.4364, 0.8709], ["O", 0.3203, 0.8215, 0.7907], ["Hf", 0.3063, 0.5356, 0.8545], ["O", 0.3705, 0.3683, 0.444], ["Hf", 0.1433, 0.1432, 0.7378], ["Hf", 0.6988, 0.5435, 0.503], ["O", 0.7924, 0.4553, 0.9602], ["O", 0.116, 0.9578, 0.7745], ["Sn", 0.9875, 0.6806, 0.832], ["O", 0.1447, 0.6267, 0.993], ["O", 0.5408, 0.9517, 0.6861], ["O", 0.3872, 0.5873, 0.654], ["O", 0.4508, 0.9632, 0.4695], ["Sn", 0.935, 0.9247, 0.9141], ["O", 0.2193, 0.1157, 0.8485], ["O", 0.8736, 0.9776, 0.7974], ["O", 0.675, 0.6444, 0.9748], ["Sn", 0.4622, 0.0622, 0.7336], ["Sn", 0.7008, 0.8203, 0.574], ["Sn", 0.2117, 0.8867, 0.6806], ["O", 0.3806, 0.0433, 0.5518], ["Hf", 0.7426, 0.6759, 0.755], ["Sn", 0.5344, 0.4569, 0.6592], ["O", 0.298, 0.8448, 0.6288], ["Sn", 0.3627, 0.7884, 0.9135], ["O", 0.086, 0.4022, 0.5263], ["O", 0.9217, 0.4748, 0.4626], ["O", 0.7851, 0.7727, 0.6267], ["Sn", 0.8851, 0.3172, 0.9176], ["O", 0.4396, 0.6826, 0.8629], ["O", 0.6033, 0.7106, 0.7934], ["O", 0.5432, 0.1055, 0.8937], ["Hf", 0.956, 0.0367, 0.6522], ["O", 0.8091, 0.4338, 0.5452], ["O", 0.6611, 0.2472, 0.6138], ["O", 0.618, 0.9846, 0.5963], ["O", 0.0371, 0.3503, 0.9584], ["O", 0.8084, 0.8972, 0.5312], ["O", 0.1591, 0.0822, 0.6576], ["Hf", 0.9618, 0.364, 0.6804], ["O", 0.2656, 0.3822, 0.8121], ["Sn", 0.2706, 0.6627, 0.7631]]}, "structure_after_r2scan": {"lattice_angstrom": [[10.88, 0.0, 0.0], [0.0, 10.88, 0.0], [0.0, 0.0, 31.854]], "sites_fractional": [["Si", 0.966, 0.9861, 0.4294], ["Si", 0.2941, 0.2425, 0.4381], ["Si", 0.0085, 0.5293, 0.4206], ["Si", 0.2155, 0.7285, 0.4282], ["Si", 0.5183, 0.0217, 0.4296], ["Si", 0.6957, 0.2559, 0.4353], ["Si", 0.466, 0.4816, 0.4296], ["Si", 0.779, 0.7633, 0.4258], ["Si", 0.1108, 0.3757, 0.3842], ["Si", 0.381, 0.1235, 0.3844], ["Si", 0.1204, 0.8816, 0.388], ["Si", 0.3648, 0.6265, 0.3873], ["Si", 0.608, 0.384, 0.3853], ["Si", 0.8814, 0.1188, 0.3806], ["Si", 0.6246, 0.8734, 0.3889], ["Si", 0.8736, 0.6338, 0.3781], ["Si", 0.0004, 0.2481, 0.3391], ["Si", 0.2491, 0.0001, 0.3434], ["Si", 0.0052, 0.7584, 0.3402], ["Si", 0.249, 0.4959, 0.3428], ["Si", 0.4989, 0.2509, 0.341], ["Si", 0.745, 0.9958, 0.3419], ["Si", 0.4983, 0.7488, 0.3444], ["Si", 0.7459, 0.4975, 0.3421], ["Si", 0.125, 0.125, 0.2989], ["Si", 0.375, 0.375, 0.2989], ["Si", 0.125, 0.625, 0.2989], ["Si", 0.375, 0.875, 0.2989], ["Si", 0.625, 0.125, 0.2989], ["Si", 0.875, 0.375, 0.2989], ["Si", 0.625, 0.625, 0.2989], ["Si", 0.875, 0.875, 0.2989], ["Si", 0.0, 0.0, 0.2562], ["Si", 0.25, 0.25, 0.2562], ["Si", 0.0, 0.5, 0.2562], ["Si", 0.25, 0.75, 0.2562], ["Si", 0.5, 0.0, 0.2562], ["Si", 0.75, 0.25, 0.2562], ["Si", 0.5, 0.5, 0.2562], ["Si", 0.75, 0.75, 0.2562], ["Si", 0.125, 0.375, 0.2135], ["Si", 0.375, 0.125, 0.2135], ["Si", 0.125, 0.875, 0.2135], ["Si", 0.375, 0.625, 0.2135], ["Si", 0.625, 0.375, 0.2135], ["Si", 0.875, 0.125, 0.2135], ["Si", 0.625, 0.875, 0.2135], ["Si", 0.875, 0.625, 0.2135], ["Si", 0.0, 0.25, 0.1708], ["Si", 0.25, 0.0, 0.1708], ["Si", 0.0, 0.75, 0.1708], ["Si", 0.25, 0.5, 0.1708], ["Si", 0.5, 0.25, 0.1708], ["Si", 0.75, 0.0, 0.1708], ["Si", 0.5, 0.75, 0.1708], ["Si", 0.75, 0.5, 0.1708], ["Si", 0.125, 0.125, 0.1281], ["Si", 0.375, 0.375, 0.1281], ["Si", 0.125, 0.625, 0.1281], ["Si", 0.375, 0.875, 0.1281], ["Si", 0.625, 0.125, 0.1281], ["Si", 0.875, 0.375, 0.1281], ["Si", 0.625, 0.625, 0.1281], ["Si", 0.875, 0.875, 0.1281], ["Si", 0.0037, 0.9976, 0.084], ["Si", 0.2558, 0.2384, 0.0847], ["Si", 0.991, 0.5043, 0.0865], ["Si", 0.2521, 0.7516, 0.0854], ["Si", 0.497, 0.9993, 0.0834], ["Si", 0.756, 0.2547, 0.083], ["Si", 0.5015, 0.4998, 0.0862], ["Si", 0.7527, 0.7501, 0.0849], ["Si", 0.1247, 0.3752, 0.0523], ["Si", 0.3735, 0.1169, 0.0365], ["Si", 0.1243, 0.8671, 0.0417], ["Si", 0.3755, 0.6205, 0.0438], ["Si", 0.6239, 0.3828, 0.0419], ["Si", 0.8951, 0.1359, 0.0396], ["Si", 0.6349, 0.8812, 0.0422], ["Si", 0.8798, 0.6343, 0.0404], ["Si", 0.0212, 0.1916, 0.978], ["Si", 0.2335, 0.9921, 0.9944], ["Si", 0.0167, 0.7375, 0.9918], ["Si", 0.2263, 0.5091, 0.0088], ["Si", 0.5208, 0.2384, 0.0004], ["Si", 0.7345, 0.0346, 0.0027], ["Si", 0.5655, 0.7564, 0.9857], ["Si", 0.7374, 0.5227, 0.0005], ["O", 0.0019, 0.8764, 0.9688], ["O", 0.6357, 0.7029, 0.546], ["O", 0.8039, 0.8047, 0.9046], ["O", 0.4426, 0.6842, 0.0017], ["Sn", 0.9591, 0.0279, 0.5326], ["Hf", 0.6488, 0.9661, 0.9002], ["Hf", 0.8027, 0.6236, 0.914], ["Sn", 0.4185, 0.2279, 0.5304], ["O", 0.8923, 0.2183, 0.5452], ["O", 0.0034, 0.8784, 0.6795], ["O", 0.8604, 0.4652, 0.6235], ["Sn", 0.1304, 0.273, 0.8397], ["O", 0.2913, 0.1707, 0.4827], ["O", 0.2716, 0.281, 0.5723], ["O", 0.3857, 0.5618, 0.7958], ["O", 0.1574, 0.286, 0.4234], ["Sn", 0.9033, 0.3614, 0.504], ["Sn", 0.1878, 0.4518, 0.571], ["O", 0.8902, 0.7078, 0.765], ["O", 0.3175, 0.2157, 0.7446], ["O", 0.9692, 0.6563, 0.9481], ["O", 0.7467, 0.8402, 0.7215], ["O", 0.9575, 0.0103, 0.5945], ["O", 0.5266, 0.8222, 0.9407], ["O", 0.333, 0.9005, 0.8658], ["Sn", 0.8655, 0.133, 0.8206], ["O", 0.5237, 0.3517, 0.799], ["O", 0.5757, 0.1903, 0.7139], ["O", 0.0141, 0.5582, 0.6771], ["O", 0.6043, 0.865, 0.8553], ["Hf", 0.5654, 0.5423, 0.8269], ["O", 0.125, 0.3797, 0.6279], ["O", 0.3563, 0.8236, 0.5556], ["O", 0.7553, 0.0207, 0.6627], ["O", 0.0544, 0.9207, 0.874], ["O", 0.5139, 0.4364, 0.7234], ["O", 0.6153, 0.1314, 0.4443], ["O", 0.9676, 0.0737, 0.4711], ["O", 0.7078, 0.2973, 0.8957], ["O", 0.8785, 0.8674, 0.4403], ["O", 0.6981, 0.5095, 0.7826], ["O", 0.2543, 0.0042, 0.7256], ["Hf", 0.2957, 0.9346, 0.5073], ["O", 0.1488, 0.6263, 0.8155], ["O", 0.7558, 0.2465, 0.7947], ["O", 0.9714, 0.0704, 0.7202], ["O", 0.0821, 0.3251, 0.7093], ["Sn", 0.4682, 0.8426, 0.818], ["O", 0.6313, 0.1387, 0.9912], ["O", 0.5283, 0.5308, 0.473], ["O", 0.2485, 0.5042, 0.7338], ["O", 0.2621, 0.7889, 0.4709], ["O", 0.8238, 0.2218, 0.4125], ["Sn", 0.6037, 0.1222, 0.6529], ["O", 0.2474, 0.4467, 0.9636], ["O", 0.2846, 0.9039, 0.9565], ["O", 0.0461, 0.1793, 0.7907], ["Hf", 0.1006, 0.5209, 0.9319], ["O", 0.1129, 0.6223, 0.4396], ["O", 0.4973, 0.788, 0.6221], ["O", 0.4854, 0.2965, 0.955], ["O", 0.7863, 0.3902, 0.7122], ["O", 0.1651, 0.4129, 0.8824], ["Sn", 0.3422, 0.6894, 0.5999], ["O", 0.3465, 0.5403, 0.5624], ["O", 0.1644, 0.6119, 0.6106], ["O", 0.7322, 0.3261, 0.4782], ["Sn", 0.3718, 0.3879, 0.7619], ["Hf", 0.6409, 0.8292, 0.6683], ["Hf", 0.5332, 0.2816, 0.8964], ["O", 0.1268, 0.9656, 0.5251], ["Hf", 0.9161, 0.8967, 0.7442], ["O", 0.6818, 0.572, 0.8725], ["O", 0.8983, 0.2338, 0.6416], ["O", 0.7472, 0.6775, 0.4662], ["Sn", 0.4151, 0.9533, 0.6017], ["O", 0.9334, 0.4908, 0.8956], ["O", 0.4889, 0.0005, 0.7864], ["Sn", 0.9534, 0.6441, 0.6192], ["O", 0.9575, 0.2491, 0.8619], ["O", 0.204, 0.7219, 0.7075], ["O", 0.9344, 0.1367, 0.9395], ["O", 0.7575, 0.9723, 0.9569], ["O", 0.3313, 0.3663, 0.6669], ["O", 0.2256, 0.6451, 0.9056], ["O", 0.4098, 0.1198, 0.6364], ["O", 0.6227, 0.6591, 0.6933], ["Sn", 0.6588, 0.3376, 0.7533], ["Hf", 0.2031, 0.5132, 0.6718], ["O", 0.1477, 0.1114, 0.9778], ["O", 0.806, 0.0431, 0.8753], ["Sn", 0.8028, 0.3181, 0.5922], ["Hf", 0.1814, 0.9496, 0.8325], ["Sn", 0.2557, 0.2337, 0.6335], ["O", 0.4474, 0.4345, 0.8699], ["O", 0.3051, 0.8247, 0.7896], ["Hf", 0.2911, 0.531, 0.8539], ["O", 0.3741, 0.3695, 0.4443], ["Hf", 0.1249, 0.1651, 0.7315], ["Hf", 0.6712, 0.5717, 0.5071], ["O", 0.7865, 0.4595, 0.9572], ["O", 0.0665, 0.872, 0.7856], ["Sn", 0.9763, 0.7156, 0.8235], ["O", 0.1342, 0.6237, 0.9923], ["O", 0.5166, 0.9676, 0.6864], ["O", 0.3638, 0.6014, 0.656], ["O", 0.4478, 0.9682, 0.4698], ["Sn", 0.9225, 0.9463, 0.9177], ["O", 0.2195, 0.1193, 0.8468], ["O", 0.8397, 0.981, 0.7904], ["O", 0.6703, 0.6473, 0.9736], ["Sn", 0.437, 0.0695, 0.7337], ["Sn", 0.7031, 0.8549, 0.5705], ["Sn", 0.1851, 0.8891, 0.6831], ["O", 0.3723, 0.056, 0.5524], ["Hf", 0.7102, 0.6679, 0.7489], ["Sn", 0.521, 0.4864, 0.6602], ["O", 0.2667, 0.8668, 0.6292], ["Sn", 0.3532, 0.7855, 0.9132], ["O", 0.0522, 0.4344, 0.5323], ["O", 0.9229, 0.4727, 0.4572], ["O", 0.7639, 0.7892, 0.6242], ["Sn", 0.8757, 0.3223, 0.9146], ["O", 0.4254, 0.6799, 0.8623], ["O", 0.579, 0.7117, 0.7896], ["O", 0.5334, 0.1024, 0.8929], ["Hf", 0.9359, 0.052, 0.6523], ["O", 0.7805, 0.4511, 0.5435], ["O", 0.6448, 0.2557, 0.6128], ["O", 0.5995, 0.9917, 0.5974], ["O", 0.0183, 0.3362, 0.9591], ["O", 0.8057, 0.928, 0.528], ["O", 0.1409, 0.1118, 0.6614], ["Hf", 0.9329, 0.3888, 0.6783], ["O", 0.2482, 0.3808, 0.8105], ["Sn", 0.248, 0.6675, 0.7648]]}, "definitions": "The barrier for holes is the channel's valence edge less the insulator's, and that for electrons is the insulator's conduction edge less the channel's. By our own rule, the glass's valence edge passes over one filled level for every 20 anions, which in oxides usually puts it 0.2 to 0.7 eV under the highest, and with nitrogen can put it further. Its conduction edge passes over up to as many empty levels that are spread over fewer than ten atoms.", "notes_on_the_results": {"why_null": "Most of this design's stacks have no gap, so charge can cross their interfaces and pin the line-up. The mean barriers are left null, as are those of each stack with no gap."}, "run_times": ["r²SCAN and HSE06 on the channel's crystal in our DFT code (8 atoms): 26 s on 16 vCPUs (Intel Xeon).", "melt, quench and vibrations of the glass with PET-MAD, 6 runs (105 atoms): 1,326 to 1,436 s each on 4 vCPUs (Intel Xeon).", "r²SCAN relaxation of the glass in our DFT code, 6 runs (105 atoms): 171 to 917 s each on 16 vCPUs (AMD EPYC, Intel Xeon).", "levels of the glass in our DFT code, once with HSE06 and twice with dielectric-dependent PBE0, 6 runs (105 atoms): 366 to 795 s each on 16 vCPUs (AMD EPYC, Intel Xeon).", "melt and quench of the insulator on the channel with PET-MAD, 10 runs (224 atoms): 489 to 1,281 s each on 16 vCPUs (AMD EPYC, Intel Xeon).", "r²SCAN relaxation of the stack in our DFT code, 10 runs (224 atoms): 305 to 777 s each on 16 vCPUs (AMD EPYC, Intel Xeon)."]}